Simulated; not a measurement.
{"series": "Selective deposition: each precursor on bare Cu(110)", "what_changes": "the precursor", "about": "These values are gathered from the members' own records, and the series may have further members that aren't given here. A pair of members is compared in the methods that have both. The methods disagree on it if two put it in opposite orders, each by more than any stated margin, and it's otherwise too close to tell if one is within that margin. Signs are counted likewise. A percentage is null where the mean size is within the margin. Agreement between methods doesn't show that they're right.", "quantities": [{"quantity": "the whole molecule's adsorption energy, in eV", "methods_and_checks": ["Plane-wave PAW DFT on slabs in the DFT code. Learned potentials proposed the structures, r²SCAN+rVV10 converged them, and any other method is a single point on those. Energies have no zero-point terms. The fastest of the searched reactions is taken for each member, by transition-state theory at 250 °C and 10 Pa, so its sort can change along the series. No rate can exceed the gas's collisions with a site. A star marks what is bound to the surface, and an amorphous face is one small patch, whose sites may not be typical. A product can fall back until its by-product leaves, or until a further step uses it up, which is assumed to take a second. An H atom that splits off an arriving molecule on a metal is assumed not to return. This method's transition states missed our check against measurements: r²SCAN+rVV10 put 18 of 19, mostly of small molecules on silicon and metals, lower against the gas than experiments do, and was off by 0.38 eV on average (76% of their mean size, or 3.7 decades in a rate at 250 °C), and rev-vdW-DF2 by 0.30 eV (59%). A second check judged r²SCAN+rVV10's mean errors by pass marks that we fixed beforehand. Its measurements are mostly of small molecules, and its desorptions mostly of weakly bound ones, near 200 K. The 55 free-energy barriers to desorption from metals were 22% off, mostly too high, which passes, but is no better than guessing one value for all (rev-vdW-DF2 was 30% off, mostly too low, and misses). Without Au and Ag r²SCAN+rVV10's error is 32%, which would miss. The 31 on bare oxides and graphite were 18% off, which passes (rev-vdW-DF2 was 29% off, and misses). The 20 prefactors of desorption were 1.5 decades off, mostly too high, which only just passes, but is no better than guessing one value for all. The 16 free-energy barriers to a first reaction on metals were 26% off, mostly too low, which misses (rev-vdW-DF2 was 26% off, mostly too low, and misses). The 14 free-energy barriers to a layer's decomposition on metals were 51% off, mostly too high, which misses, and is no better than guessing one value for all (rev-vdW-DF2 was 50% off, and misses). The worst was four times too high, in a perfect layer that left its fragments no free site, and 3 more layers gave no value. The 10 chances that a precursor reacts at a collision were 4.2 decades off, too high in 8, which misses, and is no better than guessing one value for all (rev-vdW-DF2 was 4.0 decades off, too high in 8, and misses). About half of those references are our estimates from the dose that saturates a face, whereas the calculation is for its best site. The 12 chances that H₂ or CH₄ reacts at a collision with a metal were 1.6 decades off, too high in 12, which passes (rev-vdW-DF2 was 1.0 decades off, too high in 10, and passes). The 43 full layers' densities were 27% off, which misses. On metals the outcome was right for 42 of 43 molecules that react on heating, and 18 of 27 that leave whole, which misses. Another 5 of its slowest cases hadn't ended. No rate was checked for a precursor of Mo, Ru or Hf, on a native oxide, or for any precursor on a layer. These are calculated steps on ideal slabs, and no forecast of whether or where a film grows, even where the methods agree. A rule that we built on such steps called 22 of 50 published cases of selective deposition rightly (44%), where always saying “no selectivity” gets 25."], "members": [{"member": "HfCl₄ [hafnium tetrachloride]", "r²SCAN+rVV10": -2.57, "rev-vdW-DF2": -1.79, "optB88-vdW": -1.75}, {"member": "Mo(CO)₆ [hexacarbonylmolybdenum]", "r²SCAN+rVV10": -1.36, "rev-vdW-DF2": -0.61, "optB88-vdW": -0.62}, {"member": "MoCl₅ [molybdenum pentachloride]", "r²SCAN+rVV10": -5.22, "rev-vdW-DF2": -3.84, "optB88-vdW": -3.86}, {"member": "MoO₂Cl₂ [dichlorodioxomolybdenum]", "r²SCAN+rVV10": -2.91, "rev-vdW-DF2": -2.04, "optB88-vdW": -2.02}, {"member": "Ru(EtCp)₂ [bis(ethylcyclopentadienyl)ruthenium]", "note": "The bound molecule comes within 2.6 Å of its periodic image, so its energy includes that contact.", "r²SCAN+rVV10": -1.32, "rev-vdW-DF2": -0.94, "optB88-vdW": -1.08}, {"member": "Ru(tmm)(CO)₃ [tricarbonyl(trimethylenemethane)ruthenium]", "note": "The bound molecule has a bond far longer than in the gas (Ru–C, by 61%), so it's only loosely called whole. Its binding, and the barriers that count from it, are those of a molecule that has already opened or partly come apart.", "r²SCAN+rVV10": -2.9, "rev-vdW-DF2": -2.1, "optB88-vdW": -2.06}, {"member": "RuO₄ [ruthenium tetroxide]", "r²SCAN+rVV10": -4.95, "rev-vdW-DF2": -3.35, "optB88-vdW": -3.51}], "agreement": {"margin": 0.03, "all methods": {"on_each_member's_sign": {"agree": 7, "disagree": 0}, "on_each_pair's_order": {"agree": 19, "disagree": 1, "too_close_to_tell": 1}}, "rev-vdW-DF2 against r²SCAN+rVV10": {"on_each_member's_sign": {"agree": 7, "disagree": 0}, "on_each_pair's_order": {"agree": 19, "disagree": 1, "too_close_to_tell": 1}, "mean_difference": 0.937, "mean_absolute_difference_as_percent_of_the_mean_size": 30.9, "mean_absolute_difference_in_changes_between_members_as_percent_of_their_mean_size": 26.1}, "optB88-vdW against r²SCAN+rVV10": {"on_each_member's_sign": {"agree": 7, "disagree": 0}, "on_each_pair's_order": {"agree": 19, "disagree": 1, "too_close_to_tell": 1}, "mean_difference": 0.904, "mean_absolute_difference_as_percent_of_the_mean_size": 29.8, "mean_absolute_difference_in_changes_between_members_as_percent_of_their_mean_size": 25.5}}}, {"quantity": "the energy of the fastest reaction's top, from the reactants, in eV", "methods_and_checks": ["Plane-wave PAW DFT on slabs in the DFT code. Learned potentials proposed the structures, r²SCAN+rVV10 converged them, and any other method is a single point on those. Energies have no zero-point terms. The fastest of the searched reactions is taken for each member, by transition-state theory at 250 °C and 10 Pa, so its sort can change along the series. No rate can exceed the gas's collisions with a site. A star marks what is bound to the surface, and an amorphous face is one small patch, whose sites may not be typical. A product can fall back until its by-product leaves, or until a further step uses it up, which is assumed to take a second. An H atom that splits off an arriving molecule on a metal is assumed not to return. This method's transition states missed our check against measurements: r²SCAN+rVV10 put 18 of 19, mostly of small molecules on silicon and metals, lower against the gas than experiments do, and was off by 0.38 eV on average (76% of their mean size, or 3.7 decades in a rate at 250 °C), and rev-vdW-DF2 by 0.30 eV (59%). A second check judged r²SCAN+rVV10's mean errors by pass marks that we fixed beforehand. Its measurements are mostly of small molecules, and its desorptions mostly of weakly bound ones, near 200 K. The 55 free-energy barriers to desorption from metals were 22% off, mostly too high, which passes, but is no better than guessing one value for all (rev-vdW-DF2 was 30% off, mostly too low, and misses). Without Au and Ag r²SCAN+rVV10's error is 32%, which would miss. The 31 on bare oxides and graphite were 18% off, which passes (rev-vdW-DF2 was 29% off, and misses). The 20 prefactors of desorption were 1.5 decades off, mostly too high, which only just passes, but is no better than guessing one value for all. The 16 free-energy barriers to a first reaction on metals were 26% off, mostly too low, which misses (rev-vdW-DF2 was 26% off, mostly too low, and misses). The 14 free-energy barriers to a layer's decomposition on metals were 51% off, mostly too high, which misses, and is no better than guessing one value for all (rev-vdW-DF2 was 50% off, and misses). The worst was four times too high, in a perfect layer that left its fragments no free site, and 3 more layers gave no value. The 10 chances that a precursor reacts at a collision were 4.2 decades off, too high in 8, which misses, and is no better than guessing one value for all (rev-vdW-DF2 was 4.0 decades off, too high in 8, and misses). About half of those references are our estimates from the dose that saturates a face, whereas the calculation is for its best site. The 12 chances that H₂ or CH₄ reacts at a collision with a metal were 1.6 decades off, too high in 12, which passes (rev-vdW-DF2 was 1.0 decades off, too high in 10, and passes). The 43 full layers' densities were 27% off, which misses. On metals the outcome was right for 42 of 43 molecules that react on heating, and 18 of 27 that leave whole, which misses. Another 5 of its slowest cases hadn't ended. No rate was checked for a precursor of Mo, Ru or Hf, on a native oxide, or for any precursor on a layer. These are calculated steps on ideal slabs, and no forecast of whether or where a film grows, even where the methods agree. A rule that we built on such steps called 22 of 50 published cases of selective deposition rightly (44%), where always saying “no selectivity” gets 25."], "members": [{"member": "HfCl₄ [hafnium tetrachloride]", "note": "HfCl₄ → HfCl₃* + Cl*. Its saddle is very loose, or another motion's.", "r²SCAN+rVV10": -1.93, "rev-vdW-DF2": -1.22, "optB88-vdW": -1.21}, {"member": "Mo(CO)₆ [hexacarbonylmolybdenum]", "note": "Mo(CO)₆ → MoC₅O₅* + CO*. The bound molecule, or a like form of it, lies on its path, past a saddle at -0.45 eV in r²SCAN+rVV10. That saddle counts in the rate from the gas and in desorption, though another way in might be lower. The top that is given is the highest after it, and its vibrations are estimated.", "r²SCAN+rVV10": -1.29, "rev-vdW-DF2": -0.49, "optB88-vdW": -0.5}, {"member": "MoCl₅ [molybdenum pentachloride]", "note": "MoCl₅ → MoCl₄* + Cl*. Its saddle is very loose, or another motion's.", "r²SCAN+rVV10": -4.92, "rev-vdW-DF2": -3.62, "optB88-vdW": -3.63}, {"member": "MoO₂Cl₂ [dichlorodioxomolybdenum]", "note": "MoO₂Cl₂ → MoO₂Cl* + Cl*. A path with no barrier was found."}, {"member": "Ru(EtCp)₂ [bis(ethylcyclopentadienyl)ruthenium]", "note": "Ru(EtCp)₂ → C₁₄H₁₇Ru* + H*, by C–H scission. The bound molecule comes within 2.6 Å of its periodic image, so its energy includes that contact.", "r²SCAN+rVV10": -0.43, "rev-vdW-DF2": 0.05, "optB88-vdW": -0.08}, {"member": "Ru(tmm)(CO)₃ [tricarbonyl(trimethylenemethane)ruthenium]", "note": "Ru(tmm)(CO)₃ → Ru(CO)₃* + tmm*. One of its bonds parts where no saddle was located, so its saddle is that of another stage. The bound molecule has a bond far longer than in the gas (Ru–C, by 61%), so it's only loosely called whole. Its binding, and the barriers that count from it, are those of a molecule that has already opened or partly come apart.", "r²SCAN+rVV10": -2.5, "rev-vdW-DF2": -1.75, "optB88-vdW": -1.77}, {"member": "RuO₄ [ruthenium tetroxide]", "note": "RuO₄ → RuO₃* + O*.", "r²SCAN+rVV10": -4.24, "rev-vdW-DF2": -2.98, "optB88-vdW": -3.07}], "agreement": {"margin": 0.03, "all methods": {"on_each_member's_sign": {"agree": 5, "disagree": 1}, "on_each_pair's_order": {"agree": 15, "disagree": 0}}, "rev-vdW-DF2 against r²SCAN+rVV10": {"on_each_member's_sign": {"agree": 5, "disagree": 1}, "on_each_pair's_order": {"agree": 15, "disagree": 0}, "mean_difference": 0.883, "mean_absolute_difference_as_percent_of_the_mean_size": 34.6, "mean_absolute_difference_in_changes_between_members_as_percent_of_their_mean_size": 18.2}, "optB88-vdW against r²SCAN+rVV10": {"on_each_member's_sign": {"agree": 6, "disagree": 0}, "on_each_pair's_order": {"agree": 15, "disagree": 0}, "mean_difference": 0.842, "mean_absolute_difference_as_percent_of_the_mean_size": 33.0, "mean_absolute_difference_in_changes_between_members_as_percent_of_their_mean_size": 19.2}}}, {"quantity": "the fastest reaction's barrier from the bound molecule, in eV", "methods_and_checks": ["Plane-wave PAW DFT on slabs in the DFT code. Learned potentials proposed the structures, r²SCAN+rVV10 converged them, and any other method is a single point on those. Energies have no zero-point terms. The fastest of the searched reactions is taken for each member, by transition-state theory at 250 °C and 10 Pa, so its sort can change along the series. No rate can exceed the gas's collisions with a site. A star marks what is bound to the surface, and an amorphous face is one small patch, whose sites may not be typical. A product can fall back until its by-product leaves, or until a further step uses it up, which is assumed to take a second. An H atom that splits off an arriving molecule on a metal is assumed not to return. This method's transition states missed our check against measurements: r²SCAN+rVV10 put 18 of 19, mostly of small molecules on silicon and metals, lower against the gas than experiments do, and was off by 0.38 eV on average (76% of their mean size, or 3.7 decades in a rate at 250 °C), and rev-vdW-DF2 by 0.30 eV (59%). A second check judged r²SCAN+rVV10's mean errors by pass marks that we fixed beforehand. Its measurements are mostly of small molecules, and its desorptions mostly of weakly bound ones, near 200 K. The 55 free-energy barriers to desorption from metals were 22% off, mostly too high, which passes, but is no better than guessing one value for all (rev-vdW-DF2 was 30% off, mostly too low, and misses). Without Au and Ag r²SCAN+rVV10's error is 32%, which would miss. The 31 on bare oxides and graphite were 18% off, which passes (rev-vdW-DF2 was 29% off, and misses). The 20 prefactors of desorption were 1.5 decades off, mostly too high, which only just passes, but is no better than guessing one value for all. The 16 free-energy barriers to a first reaction on metals were 26% off, mostly too low, which misses (rev-vdW-DF2 was 26% off, mostly too low, and misses). The 14 free-energy barriers to a layer's decomposition on metals were 51% off, mostly too high, which misses, and is no better than guessing one value for all (rev-vdW-DF2 was 50% off, and misses). The worst was four times too high, in a perfect layer that left its fragments no free site, and 3 more layers gave no value. The 10 chances that a precursor reacts at a collision were 4.2 decades off, too high in 8, which misses, and is no better than guessing one value for all (rev-vdW-DF2 was 4.0 decades off, too high in 8, and misses). About half of those references are our estimates from the dose that saturates a face, whereas the calculation is for its best site. The 12 chances that H₂ or CH₄ reacts at a collision with a metal were 1.6 decades off, too high in 12, which passes (rev-vdW-DF2 was 1.0 decades off, too high in 10, and passes). The 43 full layers' densities were 27% off, which misses. On metals the outcome was right for 42 of 43 molecules that react on heating, and 18 of 27 that leave whole, which misses. Another 5 of its slowest cases hadn't ended. No rate was checked for a precursor of Mo, Ru or Hf, on a native oxide, or for any precursor on a layer. These are calculated steps on ideal slabs, and no forecast of whether or where a film grows, even where the methods agree. A rule that we built on such steps called 22 of 50 published cases of selective deposition rightly (44%), where always saying “no selectivity” gets 25."], "members": [{"member": "HfCl₄ [hafnium tetrachloride]", "note": "HfCl₄ → HfCl₃* + Cl*. Its saddle is very loose, or another motion's.", "r²SCAN+rVV10": 0.65, "rev-vdW-DF2": 0.57, "optB88-vdW": 0.54}, {"member": "Mo(CO)₆ [hexacarbonylmolybdenum]", "note": "Mo(CO)₆ → MoC₅O₅* + CO*. The bound molecule, or a like form of it, lies on its path, past a saddle at -0.45 eV in r²SCAN+rVV10. That saddle counts in the rate from the gas and in desorption, though another way in might be lower. The top that is given is the highest after it, and its vibrations are estimated.", "r²SCAN+rVV10": 0.07, "rev-vdW-DF2": 0.12, "optB88-vdW": 0.12}, {"member": "MoCl₅ [molybdenum pentachloride]", "note": "MoCl₅ → MoCl₄* + Cl*. Its saddle is very loose, or another motion's.", "r²SCAN+rVV10": 0.29, "rev-vdW-DF2": 0.21, "optB88-vdW": 0.23}, {"member": "Ru(EtCp)₂ [bis(ethylcyclopentadienyl)ruthenium]", "note": "Ru(EtCp)₂ → C₁₄H₁₇Ru* + H*, by C–H scission. The bound molecule comes within 2.6 Å of its periodic image, so its energy includes that contact.", "r²SCAN+rVV10": 0.88, "rev-vdW-DF2": 0.99, "optB88-vdW": 1.0}, {"member": "Ru(tmm)(CO)₃ [tricarbonyl(trimethylenemethane)ruthenium]", "note": "Ru(tmm)(CO)₃ → Ru(CO)₃* + tmm*. One of its bonds parts where no saddle was located, so its saddle is that of another stage. The bound molecule has a bond far longer than in the gas (Ru–C, by 61%), so it's only loosely called whole. Its binding, and the barriers that count from it, are those of a molecule that has already opened or partly come apart.", "r²SCAN+rVV10": 0.4, "rev-vdW-DF2": 0.35, "optB88-vdW": 0.3}, {"member": "RuO₄ [ruthenium tetroxide]", "note": "RuO₄ → RuO₃* + O*.", "r²SCAN+rVV10": 0.71, "rev-vdW-DF2": 0.37, "optB88-vdW": 0.44}], "agreement": {"margin": 0.03, "all methods": {"on_each_member's_sign": {"agree": 6, "disagree": 0}, "on_each_pair's_order": {"agree": 13, "disagree": 1, "too_close_to_tell": 1}}, "rev-vdW-DF2 against r²SCAN+rVV10": {"on_each_member's_sign": {"agree": 6, "disagree": 0}, "on_each_pair's_order": {"agree": 13, "disagree": 1, "too_close_to_tell": 1}, "mean_difference": -0.065, "mean_absolute_difference_as_percent_of_the_mean_size": 23.7, "mean_absolute_difference_in_changes_between_members_as_percent_of_their_mean_size": 48.0}, "optB88-vdW against r²SCAN+rVV10": {"on_each_member's_sign": {"agree": 6, "disagree": 0}, "on_each_pair's_order": {"agree": 14, "disagree": 1}, "mean_difference": -0.0617, "mean_absolute_difference_as_percent_of_the_mean_size": 23.7, "mean_absolute_difference_in_changes_between_members_as_percent_of_their_mean_size": 44.4}}}, {"quantity": "the fastest reaction's effective free-energy barrier G at 250 °C and 10 Pa, in eV, such that its rate for a site is (kT/h) exp(−G/kT)", "methods_and_checks": ["Plane-wave PAW DFT on slabs in the DFT code. Learned potentials proposed the structures, r²SCAN+rVV10 converged them, and any other method is a single point on those. Energies have no zero-point terms. The fastest of the searched reactions is taken for each member, by transition-state theory at 250 °C and 10 Pa, so its sort can change along the series. No rate can exceed the gas's collisions with a site. A star marks what is bound to the surface, and an amorphous face is one small patch, whose sites may not be typical. A product can fall back until its by-product leaves, or until a further step uses it up, which is assumed to take a second. An H atom that splits off an arriving molecule on a metal is assumed not to return. This method's transition states missed our check against measurements: r²SCAN+rVV10 put 18 of 19, mostly of small molecules on silicon and metals, lower against the gas than experiments do, and was off by 0.38 eV on average (76% of their mean size, or 3.7 decades in a rate at 250 °C), and rev-vdW-DF2 by 0.30 eV (59%). A second check judged r²SCAN+rVV10's mean errors by pass marks that we fixed beforehand. Its measurements are mostly of small molecules, and its desorptions mostly of weakly bound ones, near 200 K. The 55 free-energy barriers to desorption from metals were 22% off, mostly too high, which passes, but is no better than guessing one value for all (rev-vdW-DF2 was 30% off, mostly too low, and misses). Without Au and Ag r²SCAN+rVV10's error is 32%, which would miss. The 31 on bare oxides and graphite were 18% off, which passes (rev-vdW-DF2 was 29% off, and misses). The 20 prefactors of desorption were 1.5 decades off, mostly too high, which only just passes, but is no better than guessing one value for all. The 16 free-energy barriers to a first reaction on metals were 26% off, mostly too low, which misses (rev-vdW-DF2 was 26% off, mostly too low, and misses). The 14 free-energy barriers to a layer's decomposition on metals were 51% off, mostly too high, which misses, and is no better than guessing one value for all (rev-vdW-DF2 was 50% off, and misses). The worst was four times too high, in a perfect layer that left its fragments no free site, and 3 more layers gave no value. The 10 chances that a precursor reacts at a collision were 4.2 decades off, too high in 8, which misses, and is no better than guessing one value for all (rev-vdW-DF2 was 4.0 decades off, too high in 8, and misses). About half of those references are our estimates from the dose that saturates a face, whereas the calculation is for its best site. The 12 chances that H₂ or CH₄ reacts at a collision with a metal were 1.6 decades off, too high in 12, which passes (rev-vdW-DF2 was 1.0 decades off, too high in 10, and passes). The 43 full layers' densities were 27% off, which misses. On metals the outcome was right for 42 of 43 molecules that react on heating, and 18 of 27 that leave whole, which misses. Another 5 of its slowest cases hadn't ended. No rate was checked for a precursor of Mo, Ru or Hf, on a native oxide, or for any precursor on a layer. These are calculated steps on ideal slabs, and no forecast of whether or where a film grows, even where the methods agree. A rule that we built on such steps called 22 of 50 published cases of selective deposition rightly (44%), where always saying “no selectivity” gets 25."], "members": [{"member": "HfCl₄ [hafnium tetrachloride]", "note": "HfCl₄ → HfCl₃* + Cl*. Its saddle is very loose, or another motion's. No value is given, since a reaction is crossed far faster than any lasts, so that the rate would rest on what happens next. Even unreacted, the molecule stays bound for over a second."}, {"member": "Mo(CO)₆ [hexacarbonylmolybdenum]", "note": "Mo(CO)₆ → MoC₅O₅* + CO*. The bound molecule, or a like form of it, lies on its path, past a saddle at -0.45 eV in r²SCAN+rVV10. That saddle counts in the rate from the gas and in desorption, though another way in might be lower. The top that is given is the highest after it, and its vibrations are estimated. In r²SCAN+rVV10 that rate is 10^3.1 s⁻¹.", "r²SCAN+rVV10": 1.03, "rev-vdW-DF2": 1.35, "optB88-vdW": 1.19}, {"member": "MoCl₅ [molybdenum pentachloride]", "note": "MoCl₅ → MoCl₄* + Cl*. Its saddle is very loose, or another motion's. In r²SCAN+rVV10 that rate is 10^4.1 s⁻¹. Even unreacted, the molecule stays bound for over a second."}, {"member": "MoO₂Cl₂ [dichlorodioxomolybdenum]", "note": "MoO₂Cl₂ → MoO₂Cl* + Cl*. A path with no barrier was found. In r²SCAN+rVV10 that rate is 10^4.2 s⁻¹. Even unreacted, the molecule stays bound for over a second."}, {"member": "Ru(EtCp)₂ [bis(ethylcyclopentadienyl)ruthenium]", "note": "Ru(EtCp)₂ → C₁₄H₁₇Ru* + H*, by C–H scission. In r²SCAN+rVV10 that rate is 10^4.0 s⁻¹. By r²SCAN+rVV10 at 250 °C its H could return within a second, so its rate holds only if that H is carried off. The bound molecule comes within 2.6 Å of its periodic image, so its energy includes that contact.", "r²SCAN+rVV10": 0.94, "rev-vdW-DF2": 1.36, "optB88-vdW": 1.23}, {"member": "Ru(tmm)(CO)₃ [tricarbonyl(trimethylenemethane)ruthenium]", "note": "Ru(tmm)(CO)₃ → Ru(CO)₃* + tmm*. One of its bonds parts where no saddle was located, so its saddle is that of another stage. In r²SCAN+rVV10 that rate is 10^4.1 s⁻¹. Even unreacted, the molecule stays bound for over a second. The bound molecule has a bond far longer than in the gas (Ru–C, by 61%), so it's only loosely called whole. Its binding, and the barriers that count from it, are those of a molecule that has already opened or partly come apart.", "r²SCAN+rVV10": 0.93, "rev-vdW-DF2": 0.97, "optB88-vdW": 0.96}, {"member": "RuO₄ [ruthenium tetroxide]", "note": "RuO₄ → RuO₃* + O*. No value is given, since a reaction is crossed far faster than any lasts, so that the rate would rest on what happens next. Even unreacted, the molecule stays bound for over a second."}]}]}